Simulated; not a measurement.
{"formula": "PbZrO4", "space_group": "I4_1md", "property": "refractive index and optical absorption", "method": {"name": "r²SCAN by independent particles, moved to HSE06's gap, without excitons, local fields, phonons or spin–orbit coupling", "program": "dft", "known_error": "In our tests on 54 crystals with direct gaps over 1.2 eV, it missed the refractive index measured below the gap by 3% on average, while Abbe numbers were about a quarter too high, and absorption near the edge was often only half the measured."}, "notes": ["If p, d or f levels of Pb form a band edge, spin–orbit coupling mixes them, which can brighten a weak or forbidden transition, though not one that parity forbids, and can shrink the spread between polarisations.", "The onsets share the error of HSE06's gap. In our tests on 150 semiconductors to which it gave 1 to 4 eV, HSE06 missed the measured gap by 0.3 eV on average, and was up to about 1 eV too narrow in ionic ones.", "The remaining notes are on the crystal's structure and ground state.", "The gap in r²SCAN is typically 20 to 30% too narrow, by our tests."], "values": {"refractive_index_at_long_wavelengths": 2.21, "electronic_permittivity": 4.87, "refractive_index_at_589_nm": 2.31, "refractive_index_at_589_nm_by_polarisation": {"across c": 2.27, "along c": 2.39}, "birefringence_at_long_wavelengths": 0.121, "birefringence_at_589_nm": 0.118, "abbe_number": null, "onset_of_direct_absorption_at_1_per_μm_eV": 2.9, "onset_above_band_gap_eV": 0.63, "onset_of_direct_absorption_at_10_per_μm_eV": 3.69, "direct_absorption_at_589_nm_per_μm": 0, "efficiency_of_an_ideal_solar_cell_0.5_μm_thick_by_direct_absorption_percent": 4.4}, "structure": {"cell": {"a": 6.94, "c": 6.709}, "sites": [["Pb", "4a", 0, 0, 0], ["Zr", "4a", 0, 0, 0.4937], ["O", "8b", 0, 0.3033, 0.5061], ["O", "8b", 0, 0.3074, 0.9905]], "relaxed_in": "r²SCAN", "starting_structure": "a calculated one from the Alexandria database"}, "ground_state": {"method": "r²SCAN", "program": "dft", "energy_above_hull_meV_per_atom": 67, "magnetic_order": "none"}, "notes_on_the_results": {"notes": ["Every transition is moved up by 0.96 eV, which makes the least direct gap 2.28 eV, as in HSE06. That is also its band gap.", "The transition across r²SCAN's least direct gap, at Γ, is forbidden or nearly so: its Kane energy 2|p|²/m is under 0.01 eV. The first transition at that point whose mean Kane energy is 1 eV or more lies 0.57 eV higher.", "Direct absorption that is under 1 per μm, but can still matter in a thick piece, begins at the least direct gap of 2.28 eV.", "Some polarisation reaches 1 per μm at 2.87 eV, and at 3.28 eV all of them do, a spread of 0.40 eV. By axis, it is first reached at 2.87 eV across c and 3.28 eV along c.", "Up to 9 eV, the mean ε₂, smoothed, has peaks of 4.2 at 5.2 eV and 6.3 at 6.6 eV.", "The mean index rises by 0.0935 from 656 to 486 nm, for an Abbe number of 14.0, which doesn't count, since the crystal absorbs at or near those wavelengths.", "Sunlight (AM1.5G) offers 9.3 mA/cm² above the band gap of 2.28 eV, of which a film 500 nm thick on a mirror, with no reflection at its front, absorbs 2.4. With only the radiative loss of a perfect absorber with that gap, a film's efficiency would be 4.4%.", "The remaining notes are on the crystal's structure and ground state.", "Another structure of this formula, one built by analogy with a form of ZrGeO₄, in space group I4_1/a, lies 20 meV per atom below the crystal."]}, "run_times": {"this_property": ["HSE06 single point with band energies (12 atoms, 5×5×5 k-mesh, bands at 2 k-points): 42 s on 16 vCPUs (AMD EPYC).", "r²SCAN single point with independent-particle optics, 2 runs (12 atoms, 5×5×5 k-mesh): 14 s (1 k-point for the optics, 26 empty bands) and 93 s (46 empty bands) on 4 vCPUs (AMD EPYC).", "Together these used 18 vCPU-minutes."]}}